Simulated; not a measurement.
{"formula": "Li2MnO3", "space_group": "C2/m", "property": "Bader charges", "method": {"name": "r²SCAN+U (U = 1.7 eV on Mn), with Bader's analysis of the density", "program": "our DFT code", "known_error": "In our tests on over 100 crystals, our DFT code's and VASP's mean charges of an element differed by 0.01 e in the median, and by about 0.3 e at most, in perchlorates, where our DFT code's match a calculation with all the electrons."}, "notes": ["A Bader charge is not an oxidation state: in a salt it's usually smaller, and in an alloy it also counts how the atoms share the space.", "Our own script averages the atoms' charges, and gives any maximum of the density on a bond between two like atoms of a non-metal or metalloid to those atoms.", "The remaining notes are on the crystal's structure and ground state.", "In our tests on oxides, the gap in r²SCAN with a U missed measured ones by 0.5 eV on average, and was about as often too wide as too narrow.", "r²SCAN+U can choose the wrong magnetic order, or give one to a crystal that really has none."], "caution": "The crystal's structure or ground state is in some doubt; see the notes after the results.", "structure": {"cell": {"a": 4.919, "b": 8.507, "c": 5, "beta": 109.42}, "sites": [["Li", "2a", 0, 0, 0], ["Li", "2d", 0, 0.5, 0.5], ["Li", "4g", 0, 0.3389, 0], ["Mn", "4h", 0, 0.1671, 0.5], ["O", "4i", 0.2191, 0, 0.7272], ["O", "8j", 0.2461, 0.1785, 0.2761]], "relaxed_in": "r²SCAN+U (U = 1.7 eV on Mn)", "starting_structure": "a measured one from the Crystallography Open Database"}, "values": {"mean_charges_e": {"Li": 0.9, "Mn": 1.98, "O": -1.26}, "mean_basin_volumes_Å3": {"Li": 2.8, "Mn": 6.5, "O": 12.4}}, "ground_state": {"method": "r²SCAN+U", "program": "our DFT code", "energy_above_hull_meV_per_atom": 0, "magnetic_order": "antiferromagnetic", "kind_of_order_is_decided_in_this_method": false}, "notes_on_the_results": {"notes": ["The remaining notes are on the crystal's structure and ground state.", "The magnetic order is undecided, since the lowest states are too close to rank with confidence.", "The gap depends on the order: in r²SCAN+U and on the same k-points, another state, with a net moment of 3.0 μB per formula unit, has a gap that is 0.29 eV narrower."]}, "run_times": {"this_property": ["Our DFT code, r²SCAN+U single point with Bader charges (24 atoms, 256 k-points, spin-polarised): 51 s on 16 vCPUs (AMD EPYC)."]}}